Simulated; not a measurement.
{"formula": "Rb5PdO2I", "space_group": "P4/mmm", "property": "band gap", "method": {"name": "HSE06, without phonons or spin–orbit coupling, but for the values that name the coupling", "program": "dft", "known_error": "We have no test on such crystals, and in our tests on nine compounds of Pd, Pt or Ir without moments, none an oxide, fluoride or chloride, HSE06 missed the measured gap by 0.3 eV on average, either way."}, "notes": ["The change that spin–orbit coupling makes to the gap is from HSE06 made self-consistent with it."], "structure": {"cell": {"a": 5.538, "c": 9.464}, "sites": [["Rb", "1a", 0, 0, 0], ["Rb", "4i", 0, 0.5, 0.2927], ["Pd", "1b", 0, 0, 0.5], ["O", "2g", 0, 0, 0.2815], ["I", "1c", 0.5, 0.5, 0]], "relaxed_in": "r²SCAN+rVV10", "starting_structure": "a calculated one from the Alexandria database"}, "values": {"band_gap_eV": 1.42, "gap_type": "indirect", "valence_top_at": "Z", "conduction_bottom_at": "X", "least_direct_gap_eV": 1.53, "least_direct_gap_at": "X", "band_gap_with_spin_orbit_eV": 1.36, "least_direct_gap_with_spin_orbit_eV": 1.49}, "ground_state": {"method": "r²SCAN+rVV10", "program": "dft", "energy_above_hull_meV_per_atom": 42, "band_gap_eV": 0.45, "band_gap_with_spin_orbit_eV": 0.4, "magnetic_order": "none"}, "run_times": {"this_property": ["HSE06 single point with band energies, 2 runs (9 atoms): 10 s (18 k-points, bands at 1 k-point) and 25 s (75 k-points, bands at 5 k-points) on 16 vCPUs (Intel Xeon).", "HSE06+SOC single point with band energies (9 atoms, 18 k-points, bands at 1 k-point): 41 s on 16 vCPUs (Intel Xeon).", "Together these used 20 vCPU-minutes."]}}